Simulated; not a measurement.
{"formula": "YbRh2Si2", "space_group": "I4/mmm", "property": "surface energy and work function", "of": {"face": "(1 0 1)", "termination": "half a plane of Yb, with Rh at 0.94 Å beneath it as cut"}, "method": {"name": "r²SCAN on a slab", "program": "dft", "known_error": "In our r²SCAN tests on four faces of Fe and Ni, work functions were 0.25 to 1.0 eV too low, and Fe's mean surface energy matched measurement; other magnets' are untested."}, "notes": ["The slab was started in the crystal's magnetic order, and no other was tried at the face.", "The surface stress is rough: in our test on one face of a metal, it went from 0.8 to 1.9 N/m with the mesh and the thickness.", "The cut leaves half of one plane on each side, and a face that ends in a whole plane can have very different values.", "The cut breaks 18.4 Yb–Rh (3.20 Å), 18.4 Yb–Si (3.11 Å), 9.2 Rh–Rh (2.86 Å) and 9.2 Rh–Si (2.38 Å) bonds per nm², for the two new faces together.", "The slab is bare and stoichiometric. A learned potential (PET-OMat) chose its cut and starting positions, from which r²SCAN relaxed it. A reconstruction may have been missed, and no other thickness was tried.", "The values leave out spin–orbit coupling.", "The remaining notes are on the crystal's structure and ground state.", "r²SCAN binds trivalent Yb too weakly, by about 0.6 eV for each Yb atom beyond its usual error, and divalent YbCl₂ by 0.4, in our tests against measurement. It also puts Yb's filled 4f levels too high, which narrows the gap of a compound of divalent Yb or closes it."], "caution": "The crystal's structure or ground state is in some doubt; see the notes after the results.", "values": {"surface_energy_J_per_m2": 1.96, "work_function_eV": 3.11, "tensile_surface_stress_averaged_over_directions_N_per_m": 0.7, "outer_atoms_move_out_from_slab_middle_A": {"Yb": -0.2}}, "structure": {"cell": {"a": 4.042, "c": 9.938}, "sites": [["Yb", "2a", 0, 0, 0], ["Rh", "4d", 0, 0.5, 0.25], ["Si", "4e", 0, 0, 0.376]], "relaxed_in": "r²SCAN", "starting_structure": "a calculated one from the Materials Project", "slab": {"atoms": 30, "thickness_A": 11.2, "surface_cell": {"a": 5.73, "b": 8.1, "gamma": 110.9}}}, "ground_state": {"method": "r²SCAN", "program": "dft", "energy_above_hull_meV_per_atom": 0, "magnetic_order": "ferromagnetic", "kind_of_order_is_decided_in_this_method": false}, "notes_on_the_results": {"notes": ["Another cut of this face gives 2.0 J/m², as the mean of its two sides.", "The remaining notes are on the crystal's structure and ground state.", "The magnetic order is undecided, since the lowest states are too close to rank with confidence. DFT often gives a metal weak moments that the real one lacks, so this one's may not be real.", "Spin–orbit coupling takes the ground state's density of states at the Fermi level from 0.69 to 1.10 per eV per atom. So large a change may come from a sharp peak, and is then unreliable.", "Spin–orbit coupling takes the ground state's largest spin moment from 0.27 to 0.13 μB."]}, "run_times": {"this_property": ["The learned potential PET-OMat, first guess at the structure, which DFT may not use (5 atoms): 9 s on 4 vCPUs (Intel Xeon).", "The learned potential PET-OMat, screening and relaxations of candidate slabs, 3 runs (at most 96 atoms): from 29 s (1 face) to 96 s (13 faces) on 16 vCPUs, summing to 2.8 min.", "r²SCAN relaxation in a fixed cell, 5 runs (spin-polarised, cell with vacuum): from 31 s (15 atoms, 81 k-points, 5 steps) to 2.9 min (30 atoms, 35 k-points, 5 steps) on 16 vCPUs (AMD EPYC), summing to 6.7 min.", "r²SCAN single point, 9 runs (spin-polarised): from 14 s (5 atoms, 14×14×14 k-mesh) to 3.0 min (30 atoms, 70 k-points, cell with vacuum) on 16 vCPUs (AMD EPYC), summing to 12 min.", "r²SCAN single point (5 atoms, 2,548 k-points, spin-polarised): 2.4 min on 4 vCPUs (AMD EPYC).", "Together these used 5.8 vCPU-hours.", "These runs were for 5 cuts of its faces together."]}}